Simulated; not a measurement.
{"formula": "Ru6Ga5Sb", "space_group": "Immm", "property": "Mössbauer parameters", "of": {"nucleus": "99Ru"}, "method": {"name": "r²SCAN", "program": "dft", "known_error": "In our tests its isomer shifts missed 11 measured ones by 0.06 mm/s on average, of a range of 1.9."}, "notes": ["The parameters are for atoms at rest. Velocities are for the γ ray of 89.4 keV. The coupling is eQVzz, for the excited level's tabulated quadrupole moment Q of +231 mb (Stone, IAEA, INDC(NDS)-0833, 2021). A site's number counts its element's sites in the structure's order.", "The isomer shift is against Ru metal, from the density at the nucleus by a straight line that is fitted to the measured shifts of 11 sites. Four of those are complex ions, which we calculated in salts of our own choice. We haven't compared this nucleus's calculated couplings with measured ones.", "Spin–orbit coupling is left out, which can move the gradients at and beside Sb. In our tests it moved some heavy elements' by next to nothing, and Bi's in Bi₂Se₃ by over half."], "values": {"sites": {"Ru1": {"isomer_shift_mm_per_s": -0.65, "quadrupole_coupling_mm_per_s": -0.06, "Vzz_1e21_V_per_m2": -0.75, "asymmetry": 0.46, "Vzz_axis": "along c"}, "Ru2": {"isomer_shift_mm_per_s": -0.63, "quadrupole_coupling_mm_per_s": 0.03}}, "mean_isomer_shift_mm_per_s": -0.64}, "structure": {"cell": {"a": 4.291, "b": 6.069, "c": 12.883}, "sites": [["Ru", "4g", 0, 0.2464, 0], ["Ru", "8l", 0, 0.2511, 0.3327], ["Ga", "2b", 0, 0.5, 0.5], ["Ga", "4i", 0, 0, 0.167], ["Ga", "4j", 0.5, 0, 0.3291], ["Sb", "2c", 0.5, 0.5, 0]], "relaxed_in": "r²SCAN", "starting_structure": "a calculated one from the Alexandria database"}, "ground_state": {"method": "r²SCAN", "program": "dft", "energy_above_hull_meV_per_atom": 25, "magnetic_order": "none"}, "notes_on_the_results": {"notes": ["At Ru1, a coarser mesh of k-points changes the quadrupole coupling by 0.01 mm/s.", "At Ru2, a coarser mesh of k-points changes the quadrupole coupling by 0.02 mm/s.", "So its gradient, in 10²¹ V/m², isn't given as a value: Vzz = +0.42 along its bonds to Ga and Sb and η = 0.19.", "By Löwdin's projections, Ru1's d orbitals hold 7.60 electrons, and dxy + dx²−y² − (dxz + dyz)/2 − dz² is −0.01, with z along the axis of Vzz; Ru2's d orbitals hold 7.58 electrons, and dxy + dx²−y² − (dxz + dyz)/2 − dz² is 0.00, with z along the axis of Vzz. These counts move charge from anions to cations, so they compare only between sites with like neighbours, and to about 0.03 electron. A positive imbalance makes Vzz more positive, but uneven p orbitals, which aren't counted, often outweigh it."]}, "run_times": {"this_property": ["r²SCAN single point with electric field gradients (12 atoms, 1,125 k-points): 19 s on 16 vCPUs (AMD EPYC).", "r²SCAN single point with electric field gradients (12 atoms, 540 k-points): 25 s on 4 vCPUs (AMD EPYC).", "r²SCAN single point (12 atoms, 540 k-points): 43 s on 4 vCPUs (AMD EPYC).", "Together these used 9.6 vCPU-minutes."]}}